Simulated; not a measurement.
{"formula": "C18H14FNO4", "space_group": "P2_1", "property": "spin–orbit splittings at the band edges", "method": {"name": "r²SCAN with spin–orbit coupling", "program": "dft", "known_error": "In our tests on 11 semiconductors with no atom heavier than tellurium, r²SCAN's split-off energies were typically 5% under the measured ones (in Carrier and Wei, arXiv:cond-mat/0403409), while its gaps are usually too narrow, and its spin splittings have had only one test against measurement (Sakano et al., arXiv:1205.3005)."}, "notes": ["The bands, and so the gap, were made self-consistent with spin–orbit coupling, with no atom moved.", "The remaining notes are on the crystal's structure and ground state.", "In a crystal of molecules, the gap in r²SCAN+rVV10 was typically 35 to 45% narrower than by G₀W₀ in our tests."], "values": {"r²SCAN_gap_without_the_coupling_eV": 3.12, "r²SCAN_gap_with_the_coupling_eV": 3.12, "valence_top_at": "Γ", "conduction_bottom_at": "Γ", "valence_spin_splitting_meV": 0, "valence_spin_splitting_coefficient_α_eV_Å": "under 0.05", "conduction_spin_splitting_meV": 0, "conduction_spin_splitting_coefficient_α_eV_Å": "under 0.05"}, "structure": {"cell": {"a": 7.446, "b": 6.864, "c": 13.647, "beta": 95.84}, "sites": [["C", "2a", 0.0192, 0.0099, 0.1843], ["C", "2a", 0.0155, 0.3193, 0.8428], ["C", "2a", 0.0257, 0.6657, 0.2217], ["C", "2a", 0.0954, 0.0424, 0.2811], ["C", "2a", 0.1148, 0.0436, 0.9169], ["C", "2a", 0.1016, 0.6943, 0.3165], ["C", "2a", 0.1123, 0.8747, 0.5227], ["C", "2a", 0.1338, 0.8881, 0.3452], ["C", "2a", 0.2123, 0.8776, 0.6236], ["C", "2a", 0.3417, 0.0504, 0.637], ["C", "2a", 0.3878, 0, 0.4568], ["C", "2a", 0.379, 0.6148, 0.0756], ["C", "2a", 0.3841, 0.4319, 0.1186], ["C", "2a", 0.4373, 0.0685, 0.7394], ["C", "2a", 0.4449, 0.25, 0.7858], ["C", "2a", 0.4749, 0.0263, 0.5601], ["C", "2a", 0.4626, 0.7752, 0.1213], ["C", "2a", 0.476, 0.4101, 0.2119], ["H", "2a", 0.0122, 0.6299, 0.8658], ["H", "2a", 0.0613, 0.96, 0.9752], ["H", "2a", 0.1253, 0.1893, 0.3063], ["H", "2a", 0.1146, 0.8764, 0.6774], ["H", "2a", 0.1335, 0.5748, 0.3671], ["H", "2a", 0.2588, 0.0175, 0.9129], ["H", "2a", 0.2646, 0.1843, 0.6207], ["H", "2a", 0.2886, 0.7406, 0.6315], ["H", "2a", 0.3152, 0.3115, 0.0798], ["H", "2a", 0.3791, 0.3739, 0.7483], ["H", "2a", 0.4417, 0.3966, 0.4226], ["H", "2a", 0.4566, 0.9156, 0.0849], ["H", "2a", 0.4327, 0.6487, 0.441], ["H", "2a", 0.4782, 0.2678, 0.2469], ["O", "2a", 0.017, 0.9928, 0.8244], ["O", "2a", 0.0459, 0.3295, 0.4936], ["O", "2a", 0.0855, 0.2477, 0.9322], ["O", "2a", 0.4668, 0.0406, 0.3857], ["N", "2a", 0.2136, 0.922, 0.4442], ["F", "2a", 0.289, 0.6374, 0.9848]], "relaxed_in": "r²SCAN+rVV10", "starting_structure": "a measured one from the Crystallography Open Database"}, "ground_state": {"method": "r²SCAN+rVV10", "program": "dft", "energy_above_hull_meV_per_atom": 258, "magnetic_order": "none"}, "notes_on_the_results": {"notes": ["Without the coupling, neither edge is a threefold level that lies clear of the other bands, so no split-off energy is given.", "Spins at the valence edge: the band's two branches lie within 1 meV of each other. Near Γ they have no splitting that is linear in k, or one with a coefficient under 0.05 eV Å.", "Spins at the conduction edge: the band's two branches lie within 1 meV of each other. Near Γ they have no splitting that is linear in k, or one with a coefficient under 0.05 eV Å.", "The remaining notes are on the crystal's structure and ground state.", "Its volume ends 9% smaller than in the measured structure from which it began. The calculation leaves out thermal and zero-point expansion."]}, "run_times": {"this_property": ["r²SCAN single point, 2 runs (76 atoms): 25 s (18 k-points) and 46 s (60 k-points) on 16 vCPUs (Intel Xeon).", "r²SCAN single point with band energies, 2 runs (76 atoms, 18 k-points): 22 s (bands at 5 k-points) and 78 s (bands at 66 k-points) on 16 vCPUs (Intel Xeon).", "r²SCAN+SOC single point with band energies (76 atoms, 18 k-points, with a search for the band edges over many further k-points): 5.1 min on 16 vCPUs (Intel Xeon).", "Together these used 2.1 vCPU-hours."]}}